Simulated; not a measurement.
{"formula": "Ni3Sn4", "space_group": "C2/m", "property": "relaxed structure and ground state", "method": {"name": "PBE0", "program": "dft", "in_general": "The crystal is relaxed with density functional theory in a plane-wave PAW code, using PBE0, a hybrid functional with a quarter of exact exchange, with spin. DFT starts from a learned potential's guess (PET-MAD or PET-OMat) where that lies near the starting structure, and from the starting structure too where the guess goes far. A few collinear magnetic orders are tried wherever a moment survives, and the relaxation keeps the starting symmetry unless such an order lowers it. All this is at 0 K, for perfectly ordered crystals, without zero-point energy, spin–orbit coupling, a Hubbard U or long-range dispersion forces. Here r²SCAN relaxes each crystal first and searches its magnetic orders. PBE0 then relaxes it again on a coarser k-mesh, and its energy is corrected to the usual mesh by the change that r²SCAN shows between the two. In HSE06, where we tested it, that leaves an error of about 2 meV per atom in an insulator, and up to 20 in a metal. Where both functionals give a crystal no moments and a gap of over 0.15 eV, and r²SCAN shows that the coarser mesh displaces its structure, that is corrected in the same way.", "caveats": ["Elemental Ni's magnetic order and energy are in doubt, since its d orbitals have several states. In our tests in HSE06, a ferromagnet of lower symmetry lay 0.05 eV per atom below the cubic one that was compared."]}, "notes": ["PBE0 began from r²SCAN's result, and ran on a coarser k-mesh. Its energy is corrected to the usual mesh by the change that r²SCAN shows between the two, which in a metal leaves it uncertain by 5 to 20 meV per atom.", "Elemental Ni's magnetic order and energy are in doubt, since its d orbitals have several states. In our tests in HSE06, a ferromagnet of lower symmetry lay 0.05 eV per atom below the cubic one that was compared."], "structure": {"cell": {"a": 12.165, "b": 4.004, "c": 5.216, "beta": 105.05}, "sites": [["Ni", "2a", 0, 0, 0], ["Ni", "4i", 0.2153, 0, 0.3352], ["Sn", "4i", 0.1715, 0, 0.8115], ["Sn", "4i", 0.4264, 0, 0.6855]], "relaxed_in": "PBE0", "starting_structure": "a measured one from the Crystallography Open Database", "before_relaxation": {"space_group": "C2/m", "cell": {"a": 12.214, "b": 4.06, "c": 5.219, "beta": 105}, "sites": [["Ni", "2a", 0, 0, 0], ["Ni", "4i", 0.2147, 0, 0.3369], ["Sn", "4i", 0.1718, 0, 0.8123], ["Sn", "4i", 0.4286, 0, 0.6864]]}}, "values": {"volume_Å3_per_atom": 17.52, "density_g_per_cm3": 8.81, "formation_energy_eV_per_atom": -0.255, "band_gap_eV": 0.0, "magnetic_order": "none"}, "measured": ["Measured at an unlisted temperature: a = 12.214 Å, b = 4.060 Å, c = 5.219 Å and β = 105.00° (Jeitschko and Jaberg, Acta Crystallographica B 38, 598, 1982; COD 2106093). The relaxed volume is 1.9% smaller. In the measured cell, the relaxed fractional coordinates put every atom within 0.03 Å of its measured place."], "notes_on_the_results": {"notes": ["Relaxed Ni₃Sn₄: space group C2/m, 7 atoms in the primitive cell, 17.52 Å³ per atom, 8.81 g/cm³", "Neighbours: Ni1 has 6 Sn (2 at 2.53 and 4 at 2.60 Å) and 2 Ni at 2.75 Å. Ni2 has 7 Sn at 2.63 to 2.74 Å and 3 Ni (2 at 2.63 and 1 at 2.75 Å). Sn1 has 5 Ni at 2.53 to 2.67 Å and 5 Sn (2 at 3.09, 2 at 3.25 and 1 at 3.33 Å). Sn2 has 5 Ni (2 at 2.60, 2 at 2.63 and 1 at 2.74 Å) and 5 Sn at 2.96 to 3.33 Å.", "Formation energy: −0.255 eV per atom, from fcc Ni (space group Fm-3m, antiferromagnetic in the lowest state that our search found in PBE0, unlike the real metal) and grey Sn (space group Fd-3m).", "Magnetism: no moments. No lower state with moments came from a search in r²SCAN, or from a start with high spins in PBE0.", "r²SCAN had relaxed the crystal to 17.74 Å³ per atom.", "Band gap (PBE0): none, so it is a metal."]}, "run_times": {"this_calculation": ["r²SCAN single point, 5 runs (7 atoms): from 4 s (100 k-points) to 36 s (280 k-points, spin-polarised, light settings) on 4 vCPUs (Intel Xeon), summing to 2.0 min.", "r²SCAN single point, 2 runs (7 atoms, 768 k-points): 6 to 8 s each on 16 vCPUs (AMD EPYC).", "r²SCAN relaxation (7 atoms, 315 k-points, 5 steps): 7 s on 16 vCPUs (AMD EPYC).", "PBE0 single point, 3 runs (7 atoms, 100 k-points): from 1.8 min to 7.1 min (spin-polarised) on 16 vCPUs (Intel Xeon), summing to 16 min.", "PBE0 relaxation (7 atoms, 100 k-points, 5 steps): 3.9 min on 16 vCPUs (AMD EPYC).", "Together these used 5.5 vCPU-hours."]}}